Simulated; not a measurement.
{"formula": "Ca2ZnSb2", "space_group": "Pnma", "property": "refractive index and optical absorption", "method": {"name": "r²SCAN+rVV10 by independent particles, moved to HSE06's gap, without excitons, local fields, phonons or spin–orbit coupling", "program": "dft", "known_error": "In our tests on 54 crystals with direct gaps over 1.2 eV, it missed the refractive index measured below the gap by 3% on average, while Abbe numbers were about a quarter too high, and absorption near the edge was often only half the measured."}, "notes": ["If p, d or f levels of Sb form a band edge, spin–orbit coupling mixes them, which can brighten a weak or forbidden transition, though not one that parity forbids, and can shrink the spread between polarisations.", "The remaining notes are on the crystal's structure and ground state.", "With spin–orbit coupling a gap in r²SCAN+rVV10 is usually too narrow, so it needn't be nearer the real one than the gap without."], "caution": "Some of these results are doubtful; see the notes after them.", "structure": {"cell": {"a": 7.188, "b": 4.522, "c": 17.019}, "sites": [["Ca", "4c", 0.019, 0.25, 0.232], ["Ca", "4c", 0.2275, 0.25, 0.4513], ["Zn", "4c", 0.1419, 0.25, 0.6582], ["Sb", "4c", 0.2605, 0.25, 0.8178], ["Sb", "4c", 0.2608, 0.25, 0.0813]], "relaxed_in": "r²SCAN+rVV10", "starting_structure": "a guess, made by putting other elements into another crystal's structure, and relaxing or resizing it with learned potentials"}, "values": {"refractive_index_at_long_wavelengths": 3.36, "electronic_permittivity": 11.3, "refractive_index_at_589_nm": 4.28, "refractive_index_at_589_nm_by_polarisation": {"along a": 4.03, "along b": 4.4, "along c": 4.4}, "birefringence_at_long_wavelengths": 0.089, "birefringence_at_589_nm": 0.376, "abbe_number": null, "onset_of_direct_absorption_at_1_per_μm_eV": 0.9, "onset_above_band_gap_eV": 0.33, "onset_of_direct_absorption_at_10_per_μm_eV": 2.21, "direct_absorption_at_589_nm_per_μm": 6.6, "efficiency_of_an_ideal_solar_cell_0.5_μm_thick_by_direct_absorption_percent": 12.4}, "ground_state": {"method": "r²SCAN+rVV10", "program": "dft", "energy_above_hull_meV_per_atom": 0, "magnetic_order": "none"}, "notes_on_the_results": {"notes": ["Every transition is moved up by 0.19 eV, which makes the least direct gap 0.56 eV, as in HSE06. That is also its band gap.", "The transition across r²SCAN+rVV10's least direct gap, at Γ, is forbidden or nearly so: its Kane energy 2|p|²/m is under 0.01 eV. The first transition at that point whose mean Kane energy is 1 eV or more lies 0.53 eV higher.", "Direct absorption that is under 1 per μm, but can still matter in a thick piece, begins at the least direct gap of 0.56 eV.", "Some polarisation reaches 1 per μm at 0.87 eV, and at 1.36 eV all of them do, a spread of 0.50 eV. By axis, it is first reached at 0.87 eV along a, 1.36 eV along b and 1.13 eV along c.", "Up to 8 eV, the mean ε₂, smoothed by 0.1 eV, has a peak of 21 at 3.1 eV.", "Light of 589 nm lies above the direct gap, so the index there is the real part of a complex one, which we haven't tested and which can change fast with the wavelength. The mean index rises by 0.7157 from 656 to 486 nm, for an Abbe number of 4.6, which doesn't count, since the crystal absorbs at or near those wavelengths.", "Sunlight (AM1.5G) offers 64.3 mA/cm² above the band gap of 0.56 eV, of which a film 500 nm thick on a mirror, with no reflection at its front, absorbs 46.9. With only the radiative loss of a perfect absorber with that gap, a film's efficiency would be 12.4%.", "Spin–orbit coupling, which is left out, narrows the least direct gap by 0.14 eV, and may move the onsets by as much.", "The onsets share the error of HSE06's gap. In our tests on 27 semiconductors to which it gave under 1 eV, HSE06 missed the measured gap by 0.2 eV on average.", "The remaining notes are on the crystal's structure and ground state.", "In r²SCAN+rVV10, a gap as narrow as this crystal's is often half the real one, or less."]}, "run_times": {"this_property": ["HSE06 single point with band energies (20 atoms, 24 k-points, bands at 1 k-point): 25 s on 32 vCPUs (AMD EPYC).", "r²SCAN+rVV10 single point with independent-particle optics (20 atoms, 72 k-points, 263 bands, k·p interpolation between the k-points): 70 s on 16 vCPUs (AMD EPYC).", "r²SCAN+rVV10 single point with independent-particle optics (20 atoms, 72 k-points, 1 k-point for the optics, 66 empty bands): 30 s on 16 vCPUs (AMD EPYC).", "Together these used 40 vCPU-minutes."]}}